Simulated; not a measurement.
{"formula": "BaSrSi2", "space_group": "Pmc2_1", "property": "relaxed structure and formation energy", "method": {"name": "r²SCAN", "program": "dft", "known_error": "On alloys and other crystals with few anions or none in our tests, it missed measured formation enthalpies by 0.05 eV per atom and volumes by 1.5% on average. Its competing phases and elements may have used any of our builds. Put on one zero, their energies agreed within 0.13 meV per atom in nine of ten, but about one magnetic run in fifty ended in another state."}, "notes": ["A learned potential took the relaxation's first steps, and DFT finished it. No distortion of lower symmetry was looked for, except any that an order of spins or orbitals brings, so the crystal may be unstable against one.", "The hull is built from a list of measured and predicted phases of these elements, in the same method. Most of those were relaxed by a learned potential and then loosely by DFT, which in a few left the potential's cell as it was.", "The states at the Fermi level are averaged over about 0.1 eV.", "A label such as Si1 counts that element's sites, in the structure's order.", "The formation energy is relative to bcc Ba, fcc Sr (ferromagnetic in r²SCAN, unlike the real metal; the moments lower that metal by about 8 meV per Sr atom) and diamond Si."], "values": {"formation_energy_eV_per_atom": -0.513, "energy_above_hull_meV_per_atom": 26, "cohesive_energy_eV_per_atom": 3.81, "band_gap_eV": 0.0, "states_at_fermi_level_per_eV_per_atom": 0.2, "unenhanced_sommerfeld_coefficient_mJ_per_K2_per_mol_of_atoms": 0.47, "density_g_per_cm3": 3.95, "volume_Å3_per_atom": 29.56, "magnetic_order": "none", "dimensions_of_bonding": 3, "is_polar": true, "nearest_neighbours_Å": {"Si–Si": 2.48, "Sr–Si": 3.33, "Ba–Si": 3.36}, "neighbours": {"Ba": "7 Si at 3.36 to 3.48 Å, 6 Sr (2 at 3.95, 2 at 3.97 and 2 at 4.13 Å) and 2 Ba at 4.10 Å", "Sr": "7 Si at 3.33 to 3.54 Å, 6 Ba (2 at 3.95, 2 at 3.97 and 2 at 4.13 Å) and 2 Sr at 4.10 Å", "Si1": "2 Si at 2.48 Å (111° apart), 4 Sr (2 at 3.33 and 2 at 3.34 Å) and 3 Ba (1 at 3.41 and 2 at 3.48 Å)", "Si2": "2 Si at 2.48 Å (111° apart), 4 Ba (2 at 3.36 and 2 at 3.38 Å) and 3 Sr (1 at 3.39, 1 at 3.40 and 1 at 3.54 Å)"}, "lowest_mixture_of_other_formulas": [{"formula": "BaSi", "space_group": "Cmcm", "share_of_atoms": 0.5, "formation_energy_eV_per_atom": -0.531, "structure_is_from": "the Materials Project"}, {"formula": "SrSi", "space_group": "Cmcm", "share_of_atoms": 0.5, "formation_energy_eV_per_atom": -0.547, "structure_is_from": "the Materials Project"}], "energy_above_that_mixture_meV_per_atom": 26}, "structure": {"cell": {"a": 4.095, "b": 6.306, "c": 9.159}, "sites": [["Ba", "2a", 0, 0.1437, 0], ["Sr", "2b", 0.5, 0.3578, 0.3633], ["Si", "2a", 0, 0.3629, 0.651], ["Si", "2b", 0.5, 0.1548, 0.7059]], "relaxed_in": "r²SCAN", "before_relaxation": {"source": "a calculated one from the Alexandria database", "space_group": "Pmc2_1", "cell": {"a": 4.093, "b": 6.336, "c": 9.164}, "sites": [["Ba", "2a", 0, 0.1442, 0], ["Sr", "2b", 0.5, 0.3574, 0.3626], ["Si", "2a", 0, 0.3632, 0.651], ["Si", "2b", 0.5, 0.1529, 0.7046]]}}, "notes_on_the_results": {"notes": ["Another structure of this formula, one from our own calculations in space group Pmmn, lies 25 meV per atom below the crystal. That structure has a formation energy of −0.538 eV per atom and 29.6 Å³ per atom, and is listed with 8 atoms in its primitive cell. On its own mesh of k-points, that structure's gap is zero in r²SCAN.", "No moments survive from a start with parallel spins.", "It has no gap, as the valence and conduction bands overlap, by at least 0.58 eV."]}, "run_times": {"relaxation_and_ground_state": ["The learned potential PET-MAD, first guess at the structure, which DFT may not use (8 atoms): 16 s on 4 vCPUs (AMD EPYC).", "r²SCAN single point, 4 runs (8 atoms): from 11 s (140 k-points, light settings) to 19 s (140 k-points, spin-polarised, light settings) on 4 vCPUs (AMD EPYC), summing to 62 s.", "r²SCAN relaxation (8 atoms, 168 k-points, 7 steps): 9 s on 16 vCPUs (AMD EPYC).", "r²SCAN single point with band energies, 2 runs (8 atoms, 210 k-points): 10 s (bands at 192 k-points) and 17 s (bands at 539 k-points) on 16 vCPUs (AMD EPYC).", "r²SCAN single point with band energies, 2 runs (8 atoms, 210 k-points): 17 s (bands at 15 k-points) and 20 s (bands at 22 k-points) on 4 vCPUs (AMD EPYC).", "Together these used 17 vCPU-minutes."]}}